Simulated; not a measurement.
{"formula": "Na3Ga(SO4)3", "space_group": "R-3", "property": "relaxed structure and formation energy", "method": {"name": "r²SCAN", "program": "dft", "known_error": "On oxides and halides in our tests, it missed measured formation enthalpies by 0.07 eV per atom and volumes by 1% on average. Its competing phases and elements may have used any of our builds. Put on one zero, their energies agreed within 0.13 meV per atom in nine of ten, but about one magnetic run in fifty ended in another state."}, "notes": ["A learned potential took the relaxation's first steps, and DFT finished it. No distortion of lower symmetry was looked for, except any that an order of spins or orbitals brings, so the crystal may be unstable against one.", "The hull is built from a list of measured and predicted phases of these elements, in the same method. Most of those were relaxed by a learned potential and then loosely by DFT, which in a few left the potential's cell as it was.", "A label such as Ga1 counts that element's sites, in the structure's order.", "Our list of phases has no other structure of this formula, so none was compared.", "The gap in r²SCAN is typically 20 to 30% too narrow, by our tests."], "values": {"formation_energy_eV_per_atom": -1.827, "energy_above_hull_meV_per_atom": 0, "cohesive_energy_eV_per_atom": 4.41, "band_gap_eV": 5.72, "gap_is_direct": false, "least_direct_gap_eV": 5.79, "density_g_per_cm3": 3.07, "volume_Å3_per_atom": 12.16, "magnetic_order": "none", "dimensions_of_bonding": 3, "is_polar": false, "nearest_neighbours_Å": {"S–O": 1.45, "Ga–O": 1.95, "Na–O": 2.29}, "neighbours": {"Na": "7 O at 2.29 to 2.85 Å [1 more O at 3.16 Å]", "Ga1 and Ga2": "6 O at 1.95 to 1.97 Å [GaO₆ octahedron, angles 86 to 94°]", "S": "4 O at 1.45 to 1.51 Å", "O1 and O3": "1 S at 1.50 to 1.51 Å, 1 Ga at 1.95 to 1.97 Å (S–O–Ga 135 to 141°) and 1 Na at 2.59 to 2.85 Å", "O2": "1 S at 1.47 Å and 3 Na (1 at 2.29, 1 at 2.48 and 1 at 2.65 Å)", "O4": "1 S at 1.45 Å and 2 Na at 2.45 and 2.50 Å"}, "shortest_distances_of_other_pairs_Å": {"Na–S": 3.01, "Na–Na": 3.76, "Na–Ga": 3.93}, "lowest_mixture_of_other_formulas": [{"formula": "NaGa(SO4)2", "space_group": "C2/m", "share_of_atoms": 0.632, "formation_energy_eV_per_atom": -1.737, "structure_is_from": "the Materials Project"}, {"formula": "Na2SO4", "space_group": "Fddd", "share_of_atoms": 0.368, "formation_energy_eV_per_atom": -1.969, "structure_is_from": "the Materials Project"}], "energy_above_that_mixture_meV_per_atom": -5}, "structure": {"cell": {"a": 13.329, "c": 9.012}, "sites": [["Na", "18f", 0.0262, 0.4414, 0.3235], ["Ga", "3a", 0, 0, 0], ["Ga", "3b", 0, 0, 0.5], ["S", "18f", 0.0216, 0.1839, 0.2416], ["O", "18f", 0.019, 0.8856, 0.6166], ["O", "18f", 0.0301, 0.7416, 0.7584], ["O", "18f", 0.0359, 0.8986, 0.8846], ["O", "18f", 0.0889, 0.5688, 0.8944]], "relaxed_in": "r²SCAN", "before_relaxation": {"source": "a guess, made by putting other elements into another crystal's structure, and relaxing or resizing it with learned potentials", "space_group": "R-3", "cell": {"a": 13.378, "c": 9.018}, "sites": [["Na", "18f", 0.0286, 0.4426, 0.3273], ["Ga", "3a", 0, 0, 0], ["Ga", "3b", 0, 0, 0.5], ["S", "18f", 0.0223, 0.1839, 0.2415], ["O", "18f", 0.0186, 0.8856, 0.617], ["O", "18f", 0.0289, 0.7416, 0.7587], ["O", "18f", 0.0347, 0.8979, 0.8851], ["O", "18f", 0.0894, 0.5699, 0.8951]]}}, "notes_on_the_results": {"notes": ["Through its 7 O, Na shares edges with 3 Na and 2 S, and corners with 2 Na, 2 Ga and 3 S. Through its 6 O, each Ga shares corners with 6 Na and 6 S. Through its 4 O, S shares edges with 2 Na, and corners with 3 Na and 2 Ga.", "The formation energy is relative to bcc Na, α-Ga, orthorhombic S₈ and O₂ molecules.", "The relaxed crystal is itself among the listed phases, one built by analogy with a form of Na₃FeS₃O₁₂.", "No moments survive from a start with parallel spins.", "The band gap is indirect, from the zone-boundary point k = (0, 1, 0.5) to Γ. The least direct gap lies at Γ. Here k is in the reciprocal axes of the conventional cell."]}, "run_times": {"relaxation_and_ground_state": ["The learned potential PET-MAD, first guess at the structure, which DFT may not use (38 atoms): 16 s on 4 vCPUs (Intel Xeon).", "r²SCAN single point, 2 runs (38 atoms): 9 s (3×3×3 k-mesh, spin-polarised) and 16 s (100 k-points) on 16 vCPUs (Intel Xeon).", "r²SCAN relaxation (38 atoms, 3×3×3 k-mesh, 5 steps): 13 s on 16 vCPUs (Intel Xeon).", "r²SCAN single point with band energies, 2 runs (38 atoms, 3×3×3 k-mesh): 9 s (bands at 25 k-points) and 17 s (bands at 47 k-points) on 16 vCPUs (Intel Xeon).", "Together these used 18 vCPU-minutes."]}}